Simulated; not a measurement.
{"title": "Diffusion of Ru through Ni₂Al₃, by Ni vacancies", "series": ["Guests in Ni₂Al₃, on the Ni site", "Ru in intermetallic compounds, on a host atom's site"], "method": "Plane-wave PAW DFT in our DFT code, in a neutral periodic cell of the ideal crystal, of fixed size, at 0 K, with no zero-point energy or spin–orbit coupling. The learned potential PET-MAD-S 1.6 proposed starting structures, and gives none of the values. r²SCAN relaxed them with quicker settings: a 2×2×2 k-mesh, a smearing of 0.2 eV, coarser grids, larger cores for a host's late metals, and plane waves that fade out around 390 eV. r²SCAN's energies are single points at those structures, on a 6×6×6 mesh (interpolated from a coarser one) with that cutoff at 510 eV and a search for lower electronic and magnetic states, and are extrapolated from a smearing of 0.1 eV to none. PBEsol, RPBE and optB86b-vdW gave single points on the coarse mesh, with spin only where r²SCAN has moments and with those structures stretched to each one's own lattice, and take r²SCAN's correction for the mesh.", "search": "The potential found 28 forms and tried 83 paths between them. r²SCAN then made 16 relaxations, screened the saddles that could matter by single points, and made 9 climbing-image elastic bands, from bent starts. No saddle's vibrations were calculated. The search allows one vacancy, within 5.8 Å of the guest, and at most one host atom on a wrong site, so it leaves out clusters of vacancies. This is diffusion through the perfect lattice, while in a real film grain boundaries are often much faster.", "definitions": "The migration barrier is the highest saddle of the lowest path found on which the guest can travel without end, over the defect's lowest form. The pair has to travel as a whole, so the vacancy must also get round the guest, or leave it and come back. A binding energy is positive where the two attract. The activation energies are the highest saddle over the lone guest on its site, with and without the cost of making the vacancy, and hold at low temperature while few guests are paired. But where a vacancy costs less than the binding energy, most guests on these sites are paired in equilibrium, so the one with equilibrium vacancies counts from the pair, and equals the migration barrier. Clusters aren't allowed for. A guest that prefers another sort of site has to pay that difference too. A removed host atom goes to a reservoir at either of two limits. Each is where the host meets that pure element (face-centred cubic Ni; face-centred cubic Al) or, if that comes first, where the other element's vacancies cost nothing. Each method has its own limits, which are named as in r²SCAN. These are outer bounds, which ignore antisites, the host's other compounds and any that the guest would form. A relaxation volume is by how much the defect would swell the crystal at a fixed shape (which the bulk modulus also assumes), and directions are on the conventional cell's three axes.", "known_errors": "Against measurements, the main method's activation energies with equilibrium vacancies, taken at a pure element's chemical potential or midway between the two and not at these records' narrower limits, were 51% off on average (2.25 eV, and at worst 101% too high, for Mo in MoSi₂) for 10 cases in TiC, ZrC, NbC, NiAl, MoSi₂, TiSi₂, CoSi₂ and TiN, and 9 were too high. That misses our mark for the values. The other functionals erred alike. The cell's size and the search's limits explain a part. The rest, which wasn't tested, is probably that real samples are off stoichiometry, and diffuse by clusters of defects or along boundaries. So diffusion in a real film may be many decades faster. The barrier wasn't checked apart from the other terms. In tests, a final mesh 1.6 times as dense moved 9 barriers by 0.01 eV on average (0.4% of their size, and 0.03 eV at most), and 21 vacancies' formation energies by 0.03 eV on average (1.4% of their size, and 0.13 eV at most). Cells of twice the size moved 14 barriers by 0.09 eV on average (3.0% of their size, and 0.39 eV at most), and 12 vacancies' formation energies by 0.07 eV on average (2.3% of their size, and 0.29 eV at most). VASP in our DFT code's place moved 7 barriers by 0.01 eV on average (0.3% of their size, and 0.02 eV at most), and 4 vacancies' formation energies by 0.01 eV on average (0.3% of their size, and 0.02 eV at most). The search can miss a lower path or form. Of 53 routes that a test searched again, twice as hard and with other potentials, 4 ended with a saddle or a resting form over 0.1 eV lower, and 2 with one that much higher, by up to 23% of the barrier. Binding energies are less sure in proportion. The denser mesh moved 7 of them by 0.03 eV on average (9% of their size, and 0.06 eV at most), and the larger cells moved 10 by 0.04 eV (10%, and 0.14 eV at most).", "doubts": ["Some of these results are doubtful; see the notes after them."], "host": {"name": "Ni₂Al₃", "structure": "Ni₂Al₃ type", "space_group": "P-3m1 (164)", "r²SCAN lattice constants, Å": [4.005, 4.005, 4.869], "r²SCAN bulk modulus, GPa": 145, "supercell": "90 sites, at least 11.96 Å from their images", "formation energy, eV per atom": {"r²SCAN": -0.64, "PBEsol": -0.62, "RPBE": -0.6, "optB86b-vdW": -0.62}, "r²SCAN mean Bader charges, e": {"Ni": -2.75, "Al": 1.83}, "r²SCAN chemical potentials, in eV from the pure elements'": {"Ni-rich": {"Ni": 0.0, "Al": -1.06}, "Al-rich": {"Ni": -1.6, "Al": 0.0}}}, "values": {"migration barrier, eV": {"r²SCAN": 2.63, "PBEsol": 2.62, "RPBE": 2.47, "optB86b-vdW": 2.55}, "vacancy's formation energy, eV": {"against pure Ni": {"r²SCAN": 2.1, "PBEsol": 2.05, "RPBE": 1.93, "optB86b-vdW": 1.96}, "Ni-rich": {"r²SCAN": 2.1, "PBEsol": 2.05, "RPBE": 1.93, "optB86b-vdW": 1.96}, "Al-rich": {"r²SCAN": 0.5, "PBEsol": 0.5, "RPBE": 0.44, "optB86b-vdW": 0.42}}, "activation energy with equilibrium vacancies, eV": {"Ni-rich": {"r²SCAN": 4.61, "PBEsol": 4.57, "RPBE": 4.31, "optB86b-vdW": 4.42}, "Al-rich": {"r²SCAN": 3.01, "PBEsol": 3.01, "RPBE": 2.82, "optB86b-vdW": 2.88}}, "binding energy of the lowest pair, eV": {"r²SCAN": 0.13, "PBEsol": 0.1, "RPBE": 0.09, "optB86b-vdW": 0.09}, "activation energy at a fixed concentration of vacancies, eV": {"r²SCAN": 2.51, "PBEsol": 2.52, "RPBE": 2.38, "optB86b-vdW": 2.46}, "r²SCAN binding energy of a pair 5.77 Å apart, partly with the quicker settings, eV": 0.01, "the path's highest hop that moves the guest": {"in which": "the guest moves 2.74 Å", "its top over the lowest pair, eV": {"r²SCAN": 2.59, "PBEsol": 2.62, "RPBE": 2.47, "optB86b-vdW": 2.55}}, "directions": "That barrier is for travel within the (0 0 1) plane or any equivalent. A vacancy that goes further than 5.8 Å from the guest wasn't tried, and might open more directions at that barrier.", "migration barrier in all three dimensions (an upper bound), eV": {"r²SCAN": 2.81, "PBEsol": 2.67, "RPBE": 2.56, "optB86b-vdW": 2.63}, "agreement": "r²SCAN, PBEsol, RPBE and optB86b-vdW put the migration barrier from 2.47 to 2.63 eV, a spread of 6% of r²SCAN's value."}, "rates": {"about": "Each is log₁₀ of a rate in s⁻¹, as ν exp(−E/kT) with that functional's energy. ν is 5.1 THz, the frequency in a sine-shaped well of the limiting hop's r²SCAN height, length and mass. That leaves out the entropy and the number of equivalent hops, which can add two or more decades, and an error of 0.1 eV is 0.75 decades at 400 °C.", "one pair's passages over the highest saddle": {"100 °C": {"r²SCAN": -22.9, "PBEsol": -22.7, "RPBE": -20.7, "optB86b-vdW": -21.8}, "400 °C": {"r²SCAN": -7.0, "PBEsol": -6.9, "RPBE": -5.8, "optB86b-vdW": -6.4}, "800 °C": {"r²SCAN": 0.3, "PBEsol": 0.4, "RPBE": 1.1, "optB86b-vdW": 0.7}}}, "the lowest form, in r²SCAN": {"form": "The guest is on a site of Ni, 0.06 Å from its centre. Empty site: Ni (4.1 Å from the guest).", "guest's nearest atoms' distances, Å": {"Al": [2.43, 2.45, 2.45, 2.47, 2.5, 2.51, 2.54, 2.54], "Ni": [2.77, 2.78, 2.78]}, "guest's Bader charge, e": -4.12, "guest's Bader volume, Å³": 32.4, "guest's moment, μB": 0.0, "relaxation volume, Å³": 4.4, "atoms around the guest (x y z from it, Å)": "Al -0.10 0.06 2.43; Al -0.02 -2.33 -0.76; Al 2.01 1.19 -0.76; Al -2.04 1.18 -0.74; Al -0.02 0.01 -2.50; Al 2.02 -1.16 0.93; Al -2.04 -1.16 0.96; Al -0.02 2.35 0.96; Ni 2.01 -1.16 -1.51; Ni -2.04 -1.15 -1.50; Ni -0.02 2.35 -1.50"}, "the highest saddle, in r²SCAN": {"on a hop in which": "an atom of Ni moves 2.86 Å", "that atom's nearest atoms' distances, Å": {"Al": [2.25, 2.28, 2.3, 2.35], "Ni": [2.84, 2.85, 2.85, 2.86]}, "guest's nearest atoms' distances, Å": {"Al": [2.46, 2.46, 2.47, 2.47, 2.48, 2.48, 2.51, 2.53], "Ni": [2.74, 2.76, 2.77]}, "guest's moment, μB": 0.0, "relaxation volume, Å³": 7.9, "atoms around the guest (x y z from it, Å)": "Al -2.05 1.15 -0.73; Al 2.01 1.20 -0.78; Al -0.01 -2.36 -0.71; Al -0.01 -0.02 -2.47; Al 0.04 0.00 2.48; Al -0.10 2.27 1.01; Al 1.98 -1.18 0.99; Al -2.00 -1.17 1.01; Ni -0.04 2.32 -1.46; Ni 2.02 -1.19 -1.46; Ni -2.03 -1.19 -1.46"}, "path": {"about": "Energies here are r²SCAN's with the quicker settings, over form A, which is the lowest with the final ones. These hops can be repeated without end, and each round advances the guest by 2.0 Å along [1 0 0] on average.", "forms": {"A": {"energy, eV": 0.0, "form": "The guest is on a site of Ni, 0.06 Å from its centre. Empty site: Ni (4.1 Å from the guest)."}, "B": {"energy, eV": 0.59, "form": "The guest is on a site of Ni, 0.11 Å from its centre. Empty or shared sites: Ni (3.9 Å from the guest), Ni (4.1 Å from the guest). An atom of Ni (2.8 Å from the guest) lies off the sites, 2.45 Å from an atom of Al."}, "C": {"energy, eV": 0.05, "form": "The guest is on a site of Ni, 0.03 Å from its centre. Empty site: Ni (4.0 Å from the guest)."}, "D": {"energy, eV": 0.71, "form": "The guest is on a site of Ni, 0.06 Å from its centre. Empty or shared sites: Ni (4.0 Å from the guest), Ni (5.7 Å from the guest). An atom of Ni (2.8 Å from the guest) lies off the sites, 2.46 Å from an atom of Al."}, "E": {"energy, eV": 0.12, "form": "The guest is on a site of Ni, 0.01 Å from its centre. Empty site: Ni (5.8 Å from the guest)."}, "F": {"energy, eV": 0.1, "form": "The guest is on a site of Ni, 0.02 Å from its centre. Empty site: Ni (2.7 Å from the guest)."}}, "hops": [{"from": "A", "to": "B", "in which": "an atom of Ni moves 2.91 Å", "top, eV": 2.3}, {"from": "B", "to": "C", "in which": "an atom of Ni moves 2.93 Å", "top, eV": 2.48}, {"from": "C", "to": "D", "in which": "an atom of Ni moves 2.86 Å", "top, eV": 2.62}, {"from": "D", "to": "E", "in which": "an atom of Ni moves 2.91 Å", "top, eV": 2.39}, {"from": "E", "to": "D", "in which": "an atom of Ni moves 2.91 Å", "top, eV": 2.39}, {"from": "D", "to": "C", "in which": "an atom of Ni moves 2.86 Å", "top, eV": 2.62}, {"from": "C", "to": "F", "in which": "an atom of Ni moves 2.78 Å", "top, eV": 2.61}, {"from": "F", "to": "F", "in which": "the guest moves 2.74 Å", "top, eV": 2.57}, {"from": "F", "to": "C", "in which": "an atom of Ni moves 2.78 Å", "top, eV": 2.61}, {"from": "C", "to": "B", "in which": "an atom of Ni moves 2.93 Å", "top, eV": 2.48}, {"from": "B", "to": "A", "in which": "an atom of Ni moves 2.91 Å", "top, eV": 2.3}]}, "notes_on_the_results": {"doubts": ["With the highest saddle the whole cell distorts (its far half by 0.12 Å), so that energy may depend much on the cell's size."]}, "run_times": ["r²SCAN relaxation of the perfect supercell, in our DFT code (90 atoms): 26 s on 16 vCPUs (AMD EPYC).", "r²SCAN single points at the full cutoff, on the fine mesh with a search for lower electronic states, and on the coarse mesh, in our DFT code, 10 runs (89 to 90 atoms): 25 to 38 s each on one H100.", "single points in PBEsol, RPBE, optB86b-vdW, in our DFT code, 4 runs (89 to 90 atoms): 9 to 32 s each on one H100.", "relaxations of a reference crystal or molecule in each functional, in our DFT code, 8 runs (1 to 5 atoms): 6 to 34 s each on 8 vCPUs (AMD EPYC, Intel Xeon).", "a search for forms and paths with the learned potential PET-MAD-S 1.6, which only proposes structures (89 atoms): 1,171 s on 8 vCPUs (AMD EPYC).", "a stretch of the search for the lowest path, which is many r²SCAN relaxations and elastic bands, in our DFT code (89 atoms): 99 s on one H100.", "a search for single sites' forms with the learned potential PET-MAD-S 1.6, which only proposes structures, 2 runs (89 to 90 atoms): 73 to 301 s each on 4 vCPUs (AMD EPYC, Intel Xeon).", "r²SCAN relaxations of one site, in our DFT code, 2 runs (89 to 90 atoms): 50 to 85 s each on 8 vCPUs (AMD EPYC, AMD EPYC 9755)."]}